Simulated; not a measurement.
{"material": "amorphous Ge₃₂Se₄₄S₂₄", "family": "infrared chalcogenide glasses", "design": {"base": "Se", "second": "Ge", "second_percent": 32, "third": "S", "third_percent": 24, "fourth": null, "fourth_percent": 0}, "nominal_atomic_percent": {"Ge": 32.0, "S": 24.0, "Se": 44.0}, "method": "One cell of this glass, which learned potentials quenched from the melt and DFT then relaxed. One cell's values scatter about the glass's. The melts were cooled under a load, which was chosen to bring six trial glasses near their measured densities. So fast a quench leaves more disorder than a real glass has, and the composition may really crystallise or unmix. VASP then calculated the cells in r²SCAN+rVV10 at one k-point, without spin. A cell counts as relaxed if no force is over 0.15 eV/Å. A learned potential proposes how the ions follow a strain or a field, and directions in which it slides are pinned. That can leave one cell's modulus a fifth too high. The moduli are Voigt's averages, an upper bound. Neighbours are counted within 0.4 Å of the sum of their covalent radii but not across four-membered rings, and their means are over the atoms. The mean bond length averages each kind of bond's median. The formation energy is from the elements' crystals and molecules, whose runs had their own cutoff and k-meshes, with no correction. The electrons' responses are plain r²SCAN's. The spectrum is of independent electrons on a finer mesh, with the empty bands raised by HSE06's shift. Tauc's line is fitted where α is 100,000 to 400,000 per cm. The index is at 1550 nm, from that spectrum alone. The index leaves out the defects' absorption, below the Tauc gap or under 0.25 eV in r²SCAN. A nearly gapless cell's index can be a fifth from the others'.", "check_against_measurements": {"summary": "Against measurements on chalcogenide films and glasses, this method's mean error, and its root-mean-square error in a change, were: density 3% low and 4% (32 cases, and 1 with no value); Young's modulus 14% low and 20% (32 cases); index 7% high and 11% (18 cases); dielectric constant κ 4% high and 24% (8 cases, and 2 with no value); Tauc gap 22% low and 29% (27 cases). Over amorphous materials of all sorts, they were 1% high and 2% for 50 bond lengths, and 1% high and 13% for 53 coordination numbers. Between like materials the Tauc gap did no better than predicting no change. There were too few cases to judge dielectric constant κ. No formation energy or thermal conductivity was compared.", "properties": {"density": {"bar": "met", "least_change_taken_as_resolved": "10%"}, "Young's modulus": {"bar": "missed, with an error in a change of 20%, against a bar of 13% and 44% for predicting no change", "least_change_taken_as_resolved": "22%"}, "refractive index": {"bar": "missed, with an error in a change of 11%, against a bar of 3.5% and 22% for predicting no change", "least_change_taken_as_resolved": "13%"}, "mean bond length": {"bar": "missed, with an error in a change of 2.7% among films, against a bar of 2% and 22% for predicting no change", "least_change_taken_as_resolved": "4%"}, "mean coordination number": {"bar": "missed, with an error in a change of 13% (15% among films), against a bar of 10% and 69% for predicting no change", "least_change_taken_as_resolved": "17%"}}, "failed": {"Tauc gap, between like materials": "an error in a change of 29%, against a bar of 9% and 24% for predicting no change"}}, "atoms_in_the_cell": {"Ge": 32, "S": 24, "Se": 44}, "density_g_per_cm3": 3.689, "youngs_modulus_gpa": 12.673, "mean_coordination": 2.62, "mean_bond_length_angstrom": 2.326, "formation_energy_ev_per_atom": -0.226, "bulk_modulus_gpa": 10.99, "shear_modulus_gpa": 4.845, "failures": [], "structure_from_the_learned_potential": {"cubic_cell_side_angstrom": 14.346, "positions_angstrom": {"Ge": [[2.628, 4.866, 4.668], [10.922, 12.849, 0.127], [12.456, 2.61, 4.215], [0.39, 6.832, 8.499], [2.397, 12.041, 11.701], [11.261, 2.745, 9.298], [3.878, 0.177, 12.237], [11.003, 5.982, 14.316], [13.027, 9.605, 7.371], [5.951, 4.285, 6.023], [0.769, 9.986, 0.063], [10.59, 13.723, 2.936], [3.561, 13.683, 8.663], [4.734, 5.989, 12.246], [9.71, 10.397, 8.906], [5.729, 9.618, 3.406], [13.88, 3.178, 11.4], [7.996, 5.808, 13.181], [4.469, 1.874, 3.921], [13.029, 12.369, 5.305], [7.306, 9.386, 7.336], [4.693, 11.596, 6.116], [8.314, 12.323, 11.426], [13.887, 5.31, 5.273], [8.674, 2.777, 7.764], [2.009, 13.663, 5.51], [5.449, 3.358, 13.053], [6.041, 10.353, 11.103], [8.078, 2.061, 4.212], [1.647, 5.941, 10.998], [12.82, 3.564, 0.487], [3.2, 9.518, 1.793]], "S": [[5.085, 9.715, 7.268], [8.784, 11.003, 6.941], [6.638, 7.03, 11.894], [10.662, 3.704, 7.36], [1.299, 4.204, 12.329], [3.66, 8.898, 3.896], [4.644, 4.079, 11.089], [2.474, 11.499, 5.777], [5.258, 13.407, 7.232], [1.979, 0.398, 7.456], [2.778, 11.766, 9.495], [12.404, 13.558, 1.648], [10.6, 3.886, 0.612], [0.295, 2.135, 9.593], [4.735, 5.096, 14.297], [4.663, 1.447, 13.89], [9.967, 6.38, 12.366], [3.128, 7.403, 11.818], [14.323, 14.018, 4.64], [14.134, 7.092, 10.656], [6.707, 12.273, 9.963], [8.215, 14.185, 12.682], [1.958, 11.363, 1.382], [12.089, 4.302, 10.666]], "Se": [[10.092, 1.758, 2.88], [13.332, 5.83, 14.174], [9.164, 1.802, 9.85], [10.388, 12.246, 10.217], [11.445, 8.752, 8.912], [1.148, 6.655, 4.165], [12.17, 9.034, 5.223], [3.637, 3.794, 2.796], [11.797, 11.052, 13.152], [7.652, 4.38, 4.333], [4.474, 12.26, 12.848], [6.981, 4.402, 8.146], [8.182, 0.974, 6.308], [12.767, 9.742, 0.483], [7.954, 10.427, 12.732], [7.749, 8.414, 3.886], [7.963, 8.855, 9.564], [13.637, 10.442, 4.072], [6.024, 11.843, 4.2], [4.671, 2.308, 6.207], [7.735, 7.454, 6.022], [7.89, 6.394, 1.154], [2.228, 5.373, 8.784], [0.946, 8.959, 7.671], [13.955, 2.56, 2.249], [13.318, 1.822, 13.238], [11.909, 5.021, 4.054], [1.537, 14.142, 12.325], [6.443, 1.047, 2.845], [9.096, 12.447, 1.619], [9.948, 7.539, 1.399], [5.444, 9.718, 1.046], [1.017, 3.467, 5.759], [12.818, 0.942, 9.217], [3.027, 0.07, 3.503], [10.785, 13.076, 5.176], [0.959, 10.228, 12.032], [7.79, 3.419, 13.006], [4.38, 6.032, 5.838], [12.904, 5.967, 7.335], [1.73, 7.96, 0.824], [13.18, 11.957, 7.62], [10.353, 0.305, 12.98], [4.522, 0.969, 10.103]]}}, "structure_relaxed_by_dft": {"cubic_cell_side_angstrom": 14.352, "positions_angstrom": {"Ge": [[2.627, 4.857, 4.696], [10.937, 12.877, 0.128], [12.409, 2.575, 4.221], [0.385, 6.836, 8.493], [2.4, 12.045, 11.706], [11.283, 2.723, 9.286], [3.884, 0.181, 12.234], [11.013, 6.001, 14.301], [13.032, 9.611, 7.366], [5.954, 4.293, 6.044], [0.754, 9.986, 0.058], [10.603, 13.75, 2.958], [3.559, 13.678, 8.665], [4.726, 6.016, 12.258], [9.721, 10.426, 8.924], [5.741, 9.596, 3.41], [13.888, 3.159, 11.405], [8.004, 5.83, 13.164], [4.485, 1.881, 3.919], [13.051, 12.379, 5.301], [7.32, 9.398, 7.352], [4.705, 11.589, 6.121], [8.32, 12.331, 11.439], [13.884, 5.294, 5.275], [8.665, 2.764, 7.778], [2.037, 13.662, 5.504], [5.449, 3.375, 13.065], [6.046, 10.338, 11.109], [8.077, 2.078, 4.221], [1.63, 5.947, 11.009], [12.816, 3.573, 0.482], [3.2, 9.517, 1.793]], "S": [[5.094, 9.709, 7.279], [8.78, 11.022, 6.945], [6.625, 7.076, 11.901], [10.65, 3.692, 7.348], [1.299, 4.198, 12.34], [3.675, 8.874, 3.896], [4.634, 4.095, 11.1], [2.487, 11.488, 5.774], [5.266, 13.406, 7.238], [1.986, 0.397, 7.451], [2.782, 11.753, 9.493], [12.423, 13.563, 1.671], [10.595, 3.907, 0.595], [0.309, 2.101, 9.606], [4.747, 5.12, 14.315], [4.694, 1.441, 13.886], [9.978, 6.394, 12.335], [3.112, 7.428, 11.823], [0.013, 14.023, 4.624], [14.121, 7.1, 10.651], [6.705, 12.273, 9.97], [8.217, 14.164, 12.741], [1.952, 11.366, 1.375], [12.083, 4.281, 10.673]], "Se": [[10.094, 1.792, 2.885], [13.348, 5.838, 14.147], [9.184, 1.762, 9.852], [10.408, 12.276, 10.245], [11.435, 8.759, 8.9], [1.143, 6.646, 4.17], [12.162, 9.055, 5.222], [3.619, 3.791, 2.801], [11.779, 11.065, 13.164], [7.664, 4.397, 4.36], [4.485, 12.269, 12.852], [6.963, 4.376, 8.183], [8.152, 0.971, 6.306], [12.764, 9.714, 0.463], [7.96, 10.419, 12.737], [7.77, 8.41, 3.901], [7.976, 8.874, 9.598], [13.639, 10.453, 4.067], [6.046, 11.825, 4.208], [4.663, 2.317, 6.213], [7.72, 7.455, 6.037], [7.901, 6.378, 1.14], [2.232, 5.378, 8.801], [0.949, 8.961, 7.656], [13.913, 2.524, 2.246], [13.343, 1.816, 13.261], [11.906, 5.004, 4.05], [1.535, 14.152, 12.317], [6.468, 1.096, 2.807], [9.092, 12.508, 1.616], [9.946, 7.551, 1.386], [5.454, 9.733, 1.045], [1.024, 3.471, 5.81], [12.836, 0.916, 9.215], [3.086, 0.038, 3.507], [10.824, 13.153, 5.21], [0.95, 10.238, 12.036], [7.793, 3.434, 13.011], [4.389, 6.039, 5.835], [12.903, 5.968, 7.331], [1.733, 7.956, 0.813], [13.18, 11.966, 7.625], [10.356, 0.32, 12.965], [4.502, 0.985, 10.092]]}}, "run_times": ["melt and quench on a learned NEP in LAMMPS, and an anneal on PET-MAD-S 1.6, 6 runs (100 atoms): 1,311 to 1,433 s each on 4 vCPUs (AMD EPYC).", "r²SCAN+rVV10 relaxation in VASP, 6 runs (100 atoms): 354 to 2,252 s each on 16 vCPUs (AMD EPYC).", "r²SCAN response to a field in VASP, 4 runs (100 atoms): 1,121 to 2,843 s each on 16 vCPUs (AMD EPYC, Intel Xeon).", "r²SCAN+rVV10 force constants in VASP, 4 runs (100 atoms): 623 to 1,153 s each on 16 vCPUs (AMD EPYC).", "r²SCAN+rVV10 elastic constants in VASP, 6 runs (100 atoms): 820 to 1,438 s each on 16 vCPUs (AMD EPYC, Intel Xeon).", "HSE06 levels in VASP, 4 runs (100 atoms): 176 to 240 s each on 16 vCPUs (AMD EPYC, Intel Xeon).", "r²SCAN optical spectrum in VASP, 4 runs (100 atoms): 501 to 1,292 s each on 16 vCPUs (AMD EPYC, Intel Xeon)."]}